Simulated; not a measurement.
{"step": "Si2Cl6* → 2 SiCl3*", "covered_by": "N(CH3)2*, 4 in the cell, or 3.0 a nm²", "face": "Mo₃Si(110)", "about": "Part of a network of reactions for the thermal atomic layer deposition of Mo3Si on itself. The slab was cut from the crystal at rev-vdW-DF2's lattice (a = 4.891 Å), and is 6.7 Å thick, with its lowest 44% of atoms held and Si outermost. In rev-vdW-DF2 it had the lowest surface energy of 15 endings of 5 low-index faces that aren't polar, each in its smallest cell, at chemical potentials midway between those of the film's equilibria with its two neighbouring solids. In rev-vdW-DF2's tests of this slab with Cl, CO and an adatom, a finer k-mesh than the energies' moved an energy of adsorption by up to 0.008 eV (0.5%), a wider cell (where the site was the same) by 0.005 eV (0.3%), and more held layers by 0.05 eV (3.1%), where the percentages are of those energies' mean size.", "method": "Plane-wave PAW DFT in our DFT code. rev-vdW-DF2 made the structures and vibrations, from starts that learned potentials proposed, and r²SCAN+rVV10, optB88-vdW and RPBE are single points on those structures. optB88-vdW is close kin to rev-vdW-DF2, so their agreement shows little. RPBE has no dispersion, so it binds large fragments too weakly, to the slab and to each other. A star marks what is adsorbed. Energies are electronic, with no zero-point energy unless they say so. PET-MAD ran with D3 dispersion. The slab is Mo48Si24, with its lowest 32 atoms held, in a cell of 1.35 nm² by 27.5 Å, with a dipole correction. Its k-mesh is 2×2 shifted for structures and 3×3 shifted for energies, which are extrapolated from a Gaussian smearing of 0.2 eV. Each energy had a search for lower electronic states. rev-vdW-DF2's also tested for a magnet, and the other methods have spin only where it found one. In a bond or a structure the slab's atoms are marked (s) and the layer's (l), and z is from the slab's highest atom under the layer alone. Atoms count as bonded within 1.22 times the sum of their covalent radii plus 0.1 Å, and hollows of different stacking aren't told apart. Wavenumbers are with the slab held still, so by the reduced mass the stretch of a bond to one of its atoms is too low, by up to about half where that atom is much the lighter. The layer is held still too, so the stretch of a heavy atom's bond to one of its light atoms can be several times too low. The layer's copies are spectators, and whatever the equation names is added to them. Every structure has that same count, which stay whole on the slab but are arranged anew, and its energy is taken against the layer alone, as its own search arranged it, which needn't be the lowest way. What is added can squeeze the spectators into the rest of a small cell, which can cost more than on a wide face at this coverage. Only a metal atom that is added, bare or in a complex, may bond to spectators, and not if one of its ligands is their like. Any other bond to one counts as another species, and so as another step. Whether such a layer would form, or last at a process's temperature, isn't tested here. Each reactant and product is at its lowest found, in a cell of its own with the whole layer. But Si2Cl6* was sought by landing the free molecule, so a lower form may lie behind a barrier. A path may pass through such a form, and the values still count from the given one.", "the_layer_alone_in_rev-vdW-DF2": {"copies_by_their_bonds": {"N to 1 Mo and 1 Si": 4}}, "search": "The learned potential PET-MAD began 18 scans and 40 guesses with the bonds half made, tried tops in 96 further arrangements of the spectators, and refined the lowest. DFT tried 2 of its lowest paths, and a lower one may exist. Moves between sites, of the spectators too, are taken to be faster than the step.", "known_errors": ["Against 15 barriers of small molecules on Ru, Rh, Ir and NiAl, derived from measurements (three are those of functionals that match molecular beams, one of them RPBE), the mean absolute error was 0.41 eV (46% of the mean size) in rev-vdW-DF2, 0.50 (55%) in r²SCAN+rVV10, 0.35 (39%) in optB88-vdW and 0.16 (18%) in RPBE. On average rev-vdW-DF2 put the 7 from the gas 0.56 eV (77%) too low, the 5 splittings on the surface 0.29 eV (31%) too low and the 3 recombinations 0.28 eV (22%) too high. In rev-vdW-DF2, 29 differences between them of over 0.2 eV (0.87 on average) were 58% off, and 86% had the right sign. So rev-vdW-DF2 missed our pass mark (0.2 eV and 25%, with differences under 50% off and 85% right in sign). RPBE met it. Trends between faces are barely tested. No measured case had a halogen, a precursor or a large ligand, or was on Mo or a silicide.", "That check is of clean faces. Among spectators only two values were checked, water's binding among O on Ru and CO's barrier to burning among O on Rh (with 0.44 of a layer, against the measured 0.5), and the mean absolute error was 0.18 eV (20% of the mean size) in rev-vdW-DF2, 0.33 (37%) in r²SCAN+rVV10, 0.18 (21%) in optB88-vdW and 0.27 (30%) in RPBE. These are too few for a pass.", "A lower arrangement may exist. A fragment that is no step's reactant has seldom had such a start.", "Of 161 random states and tops on covered faces, a search twice as long from another seed found one lower by over 0.1 eV for 29 (18%), by 1.12 eV at most, and only a higher one for 25. It found one for 1 of the 2 that had none.", "In 14 random cases with no spin in the narrower cells, VASP's r²SCAN+rVV10 gave the saddles' heights over their two ends within 0.008 eV of this program's on average (1.0% of their mean size), and 0.04 eV at worst."], "outcome": "In DFT a rough band between a minimum of the reactants and one of the products showed no saddle above both, so the top is the highest minimum on it.", "top_above_the_reactants_eV": {"covered": {"rev-vdW-DF2": 1.08, "r²SCAN+rVV10": 1.33, "optB88-vdW": 1.02, "RPBE": 3.22, "range": "2.20 eV, 132% of their mean size (0.31 eV without RPBE)"}}, "top_above_the_free_molecule_eV": {"covered": {"rev-vdW-DF2": 0.63, "r²SCAN+rVV10": 0.83, "optB88-vdW": 0.37, "RPBE": 3.51, "range": "3.14 eV, 235% of their mean size (0.46 eV without RPBE)", "signs": "agree"}}, "entrance": "PET-MAD pressed the molecule through the layer onto the slab and lifted it off in several ways, and DFT relaxed only the highest point of the lowest one or two, with the height of its centre held and springs that keep its bonds from stretching far, which can raise it. A point whose layer then moved by over 0.8 Å is passed over, so the easiest way in may be lower. It lay 5.3 Å from the slab, and at 0.27 eV against the free molecule in rev-vdW-DF2. It was still 1.6 Å above the layer there, so that energy probably comes from bending the molecule or rearranging the layer, which weren't told apart. It may be a real cost of getting ready to bind, or may be the search's. The layer moved by up to 0.7 Å in that relaxation, so a point further in may lie higher.", "rates": {"about": "By transition-state theory, at kT/h over the highest in free energy of the top and the two sides, with no tunnelling, diffusion or count of equivalent paths. Where two fragments meet, a constant is per site, and is to be multiplied by both coverages. The adsorbate's atoms vibrate harmonically on a rigid slab, with imaginary modes and those under 50 cm⁻¹ raised to that, which understates the entropy of what is loosely bound. They leave out the layer's own vibrations and the entropy of its arrangements. The products apart have no energy here, so no rise to them is counted.", "°C": [200, 300, 400], "forward": {"rev-vdW-DF2_zero_point_change_to_the_top_eV": -0.05, "rev-vdW-DF2_prefactor_over_the_top_at_300_°C_per_s": "1.4e+12", "log10_rate_constant_per_s": {"rev-vdW-DF2": [0.9, 3.0, 4.5], "r²SCAN+rVV10": [-1.6, 0.9, 2.6], "optB88-vdW": [1.6, 3.6, 4.9], "RPBE": [-21.8, -15.8, -11.5], "range": [23.4, 19.4, 16.4], "range_without_RPBE": [3.2, 2.7, 2.3]}}, "from_the_gas": {"about": "Of an ideal gas that is trapped at every collision, and then either leaves or takes this step, on 15 sites a nm². It assumes a free way to where the path begins, which may be a ready hole in the layer, so the real chance may be orders of magnitude lower.", "collisions_per_site_and_s_at_10_Pa": [4900.0, 4500.0, 4100.0], "log10_chance_per_collision_if_the_way_in_is_free": {"rev-vdW-DF2": [-11.8, -10.4, -9.3], "r²SCAN+rVV10": [-13.9, -12.2, -10.8], "optB88-vdW": [-9.0, -8.1, -7.4], "RPBE": [-42.5, -35.7, -30.9], "range": [33.5, 27.6, 23.5], "range_without_RPBE": [4.9, 4.1, 3.4]}}}, "in_rev-vdW-DF2": {"apart": {"Si2Cl6*": "it lies clear of the slab"}, "along_the_path": {"before": {"eV_against_the_top_on_the_structures_mesh": -0.56, "parting_Si2–Si5_Å": 2.37, "bonded": "Si to 1 Si; Cl to 1 Mo (×3)"}, "top": {"eV_against_the_top_on_the_structures_mesh": 0.0, "parting_Si2–Si5_Å": 3.44, "bonded": "Si to 1 Si; Cl to 1 Mo (×3)"}, "after": {"eV_against_the_top_on_the_structures_mesh": 0.0, "parting_Si2–Si5_Å": 3.44, "bonded": "Si to 1 Si; Cl to 1 Mo (×3)"}}, "at_the_top": {"bonds_to_the_slab_Å": {"Si2–Si(s)": [2.44], "Cl3–Mo(s)": [2.6], "Cl4–Mo(s)": [2.55], "Cl6–Mo(s)": [2.56]}, "own_bonds_Å": {"Cl1–Si2": 2.12, "Si2–Cl3": 2.15, "Si2–Cl4": 2.23, "Si5–Cl6": 2.51, "Si5–Cl7": 2.15, "Si5–Cl8": 2.14}, "bader_charge_e": -1.16, "bader_charges_e": {"Cl1": -0.71, "Si2": 1.62, "Cl3": -0.7, "Cl4": -0.68, "Si5": 1.39, "Cl6": -0.61, "Cl7": -0.74, "Cl8": -0.73}, "work_function_eV": {"the_layer_alone": 3.42, "with_it": 4.7}, "wavenumbers_cm-1": "28 35 40 71 83 97 104 110 114 127 142 156 177 187 196 209 213 225 235 335 415 425 446 475", "to_the_nearest_spectators_Å": ["Cl3–H(l) 2.36", "Cl7–H(l) 2.49", "Si2–H(l) 2.63"], "structure_Å": "Cl1 0.00 0.00 4.39; Si2 -0.01 -0.07 2.28; Cl3 -0.96 -1.98 2.05; Cl4 -1.85 1.15 1.96; Si5 3.21 0.12 3.49; Cl6 2.28 -1.68 2.00; Cl7 5.22 -0.07 2.76; Cl8 3.35 -1.24 5.14; Si(s) 0.58 0.21 -0.07; Mo(s) -1.00 -2.02 -0.55; Mo(s) -1.88 1.06 -0.58; Mo(s) 2.20 -1.79 -0.56; H(l) -2.82 -3.43 2.00; H(l) 6.09 -2.40 2.96; H(l) 0.58 2.38 3.04"}}, "notes": ["Si2Cl6* is bound differently on the clean face (Cl to 1 Mo (×3)), so the two faces' values are of unlike states.", "The clean face's top is no saddle.", "In RPBE the reactant lies above the free molecule at this structure, so barriers and rates from that state mean little there."], "run_times": ["a search for a fragment's layers with the learned potential PET-MAD (162 atoms): 3,865 s on 16 vCPUs (AMD EPYC).", "anneals by molecular dynamics, and relaxations with a learned potential, and not DFT (108 atoms): 82 s on one shared H100.", "relaxations with a learned potential, and not DFT (108 atoms): 1 s on one shared H100.", "rev-vdW-DF2 relaxation of a slab in our DFT code, 5 runs (108 atoms): 122 to 1,066 s each on 16 vCPUs (AMD EPYC, Intel Xeon).", "rev-vdW-DF2 single point on a slab in our DFT code, with a search for lower electronic states, 4 runs (108 to 116 atoms): 27 to 964 s each on 16 vCPUs (AMD EPYC, Intel Xeon).", "a search for a fragment's poses with the learned potential PET-MAD (80 atoms): 651 s on 16 vCPUs (AMD EPYC).", "a search for a step's saddles with the learned potential PET-MAD, 2 runs (80 to 116 atoms): 2,164 to 2,955 s each on 16 vCPUs (AMD EPYC).", "a search for a fragment's poses among spectators with the learned potential PET-MAD (116 atoms): 1,076 s on 16 vCPUs (Intel Xeon).", "rev-vdW-DF2 search for a saddle and its ends in our DFT code, with the learned potential PET-MAD choosing the steps (116 atoms): 1,747 s on 16 vCPUs (AMD EPYC).", "r²SCAN+rVV10 single point on a slab in our DFT code, with a search for lower electronic states, 2 runs (108 to 116 atoms): 167 to 169 s each on 16 vCPUs (AMD EPYC).", "optB88-vdW single point on a slab in our DFT code, with a search for lower electronic states, 2 runs (108 to 116 atoms): 64 to 126 s each on 16 vCPUs (AMD EPYC, Intel Xeon).", "RPBE single point on a slab in our DFT code, with a search for lower electronic states, 2 runs (108 to 116 atoms): 50 to 172 s each on 16 vCPUs (AMD EPYC, Intel Xeon).", "rev-vdW-DF2 force constants of an adsorbate by finite differences in our DFT code, 2 runs (116 atoms): 651 to 1,239 s each on 16 vCPUs (Intel Xeon)."]}